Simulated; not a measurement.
{"formula": "Rb2PuSi3O9", "space_group": "P6_3/m", "property": "refractive index and optical absorption", "method": {"name": "r²SCAN by independent particles, moved to HSE06's gap, without excitons, local fields, phonons or spin–orbit coupling", "program": "dft", "known_error": "We have no test on magnets, and in our tests on 54 other crystals with direct gaps over 1.2 eV, it missed the refractive index measured below the gap by 3% on average."}, "notes": ["Spin–orbit coupling, which is left out, splits a partly filled f shell, and may change the gap and this spectrum markedly.", "The onsets share the error of HSE06's gap. We have no test on such magnets, and in our tests on four magnetic dioxides of actinides HSE06 missed the measured gap by 0.3 eV on average.", "The remaining notes are on the crystal's structure and ground state.", "A partly filled 5f shell has several states in r²SCAN, and a calculation can end in one that is up to 0.1 eV per atom above the lowest, with another gap and another ranking of the magnetic orders.", "r²SCAN puts the filled 5f levels of plutonium too high and the empty ones too low, so the real gap may be much wider than r²SCAN's, as it was by 1.5 to 2 eV in our tests of three dioxides.", "r²SCAN can choose the wrong magnetic order, or give one to a crystal that really has none."], "caution": "Some of these results are doubtful; see the notes after them.", "values": {"refractive_index_at_long_wavelengths": 1.62, "electronic_permittivity": 2.63, "refractive_index_at_589_nm": 1.64, "refractive_index_at_589_nm_by_polarisation": {"across c": 1.62, "along c": 1.67}, "birefringence_at_long_wavelengths": 0.042, "birefringence_at_589_nm": 0.048, "abbe_number": 53, "onset_of_direct_absorption_at_1_per_μm_eV": 3.64, "onset_above_band_gap_eV": 0.12, "onset_of_direct_absorption_at_10_per_μm_eV": 5.72, "direct_absorption_at_589_nm_per_μm": 0, "efficiency_of_an_ideal_solar_cell_0.5_μm_thick_by_direct_absorption_percent": 0.4}, "structure": {"cell": {"a": 7.176, "c": 10.635}, "sites": [["Rb", "4f", "1/3", "2/3", 0.0578], ["Pu", "2b", 0, 0, 0], ["Si", "6h", 0.3942, 0.1327, 0.25], ["O", "6h", 0.4919, 0.395, 0.25], ["O", "12i", 0.0286, 0.7627, 0.6218]], "relaxed_in": "r²SCAN", "starting_structure": "a guess, made by putting other elements into another crystal's structure, and relaxing or resizing it with learned potentials"}, "ground_state": {"method": "r²SCAN", "program": "dft", "energy_above_hull_meV_per_atom": 0, "magnetic_order": "ferromagnetic", "kind_of_order_is_decided_in_this_method": false}, "notes_on_the_results": {"notes": ["Every transition is moved up by 2.15 eV, which makes the least direct gap 3.52 eV, as in HSE06. That is also its band gap.", "The transition across r²SCAN's least direct gap, at Γ, is forbidden or nearly so: its Kane energy 2|p|²/m is under 0.01 eV. No transition at that point up to 3.0 eV higher has a mean Kane energy of 1 eV.", "Some polarisation reaches 1 per μm at 3.63 eV, and each has done so by 4.41 eV. But they don't all reach it at once until 4.86 eV. By axis, it is first reached at 4.41 eV across c and 3.63 eV along c.", "Up to 11 eV, the mean ε₂, smoothed by 0.1 eV, has peaks of 0.63 at 5.8 eV, 0.86 at 6.9 eV, 1.0 at 7.9 eV and 1.2 at 9.0 eV.", "The shift exceeds the gap that it corrects, so the strength of the absorption near the edge is uncertain. Where that absorption is strong, the index is uncertain too, even at long wavelengths. In a magnet one shift for all transitions is crude, and those within an ion's own shell, which colour many such crystals, are missing. With Pu, spin–orbit coupling could lower the edge by anything from almost nothing to about 1.2 eV, and no value from this spectrum is corrected for that. If p, d or f levels of Pu form a band edge, spin–orbit coupling mixes them, which can brighten a weak or forbidden transition, though not one that parity forbids, and can shrink the spread between polarisations. r²SCAN misplaces the f levels of Pu, so the transitions from or to them are unreliable.", "The remaining notes are on the crystal's structure and ground state.", "The ground state's moments on plutonium are the spins alone, without the orbital moments that spin–orbit coupling brings. The real moments on plutonium, and their order, may be quite different, or they may vanish.", "The magnetic order is undecided, since the lowest states are too close to rank with confidence."]}, "run_times": {"this_property": ["HSE06 single point with band energies, 2 runs (30 atoms, 18 k-points, bands at 2 k-points, spin-polarised): 10 to 11 min each on 16 vCPUs (Intel Xeon).", "PBEsol+U single point, 2 runs (30 atoms, 2×2×2 k-mesh, spin-polarised): 27 to 51 s each on 4 vCPUs (Intel Xeon).", "PBEsol+U search for the lowest filling of the orbitals (30 atoms, 2×2×2 k-mesh, spin-polarised, light settings): 4.3 min on 4 vCPUs (Intel Xeon).", "r²SCAN single point with independent-particle optics, 2 runs (30 atoms, 144 k-points, spin-polarised): 1.8 min (1 k-point for the optics, 64 empty bands) and 25 min (122 empty bands, k·p interpolation between the k-points) on 16 vCPUs (Intel Xeon).", "Together these used 13 vCPU-hours."]}}